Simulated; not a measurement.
{"formula": "Co4Ta2O9", "space_group": "P-3c1", "property": "band gap and magnetic moments under pressure", "method": {"name": "r²SCAN+U (U = 2.3 eV on Co), from cells of slightly less and more volume with the shape and atoms relaxed, at 0 K", "program": "dft", "known_error": "In our tests of r²SCAN on nine mostly stiff crystals without moments, the gap's dE/d ln V was on average 1.0 eV from the measured one and its dE/dP 7 meV per GPa, though a soft crystal's error per GPa can be many times that, and those tests say nothing of a magnet's slopes."}, "notes": ["The slopes leave out spin–orbit coupling, which can change them.", "The remaining notes are on the crystal's structure and ground state.", "In our tests on oxides, the gap in r²SCAN with a U missed measured ones by 0.5 eV on average, and was about as often too wide as too narrow.", "r²SCAN+U can choose the wrong magnetic order, or give one to a crystal that really has none."], "caution": "The crystal's structure or ground state is in some doubt; see the notes after the results.", "structure": {"cell": {"a": 5.184, "c": 14.118}, "sites": [["Co", "4d", "1/3", "2/3", 0.0159], ["Co", "4d", "1/3", "2/3", 0.3069], ["Ta", "4c", 0, 0, 0.1423], ["O", "6f", 0.2862, 0, 0.25], ["O", "12g", 0.0234, 0.3419, 0.9156]], "relaxed_in": "r²SCAN+U (U = 2.3 eV on Co)", "starting_structure": "a calculated one from the Materials Project"}, "values": {"gap_slope_with_pressure_meV_per_GPa": -12.5, "gap_slope_with_log_volume_eV": 2.24, "least_direct_gap_slope_with_log_volume_eV": 2.28, "log_moment_slope_with_log_volume": 0.1, "hydrostatic_bulk_modulus_GPa": 179}, "measured": ["Measured: bulk modulus 170.6 GPa (equation-of-state fit to high-pressure cell volumes)."], "ground_state": {"method": "r²SCAN+U", "program": "dft", "energy_above_hull_meV_per_atom": 3, "band_gap_eV": 2.92, "band_gap_with_spin_orbit_eV": 2.91, "magnetic_order": "antiferromagnetic", "kind_of_order_is_decided_in_this_method": false}, "notes_on_the_results": {"notes": ["With 2% less and more volume (steps of 0.02 in ln V), and the shape and atoms relaxed, in the same magnetic order, the pressure changes by +3.75 and −3.42 GPa, which is a bulk modulus of 179 GPa. Each 1% of volume changes a by 0.31% and c by 0.39%.", "The r²SCAN+U gap changes by −47 meV when squeezed and by +43 meV when stretched, so dE/d ln V is 2.24 eV and dE/dP is −12.5 meV per GPa.", "The least direct gap changes by −48 meV when squeezed and by +43 meV when stretched, so its dE/d ln V is 2.28 eV and its dE/dP is −12.7 meV per GPa.", "The integral of the spin density's size, which is 0.77 μB per atom, changes by −0.21% when squeezed and by +0.20% when stretched, so d ln m/d ln V is 0.10.", "The remaining notes are on the crystal's structure and ground state.", "The magnetic order is undecided, since the lowest states are too close to rank with confidence.", "The gap depends on the order: in r²SCAN+U and on the same k-points, another state, with a net moment of 3.0 μB per formula unit, has a gap that is 0.10 eV narrower."]}, "run_times": {"this_property": ["r²SCAN+U relaxation in a fixed cell, 5 runs (30 atoms, 144 k-points, spin-polarised): from 46 s (2 steps) to 93 s (5 steps) on 16 vCPUs (AMD EPYC), summing to 5.9 min.", "r²SCAN+U single point with band energies, 3 runs (30 atoms, 144 k-points, bands at 17 k-points, spin-polarised): 29 to 38 s each on 16 vCPUs (AMD EPYC), summing to 1.7 min.", "Together these used 2.0 vCPU-hours."]}}